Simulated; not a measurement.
{"formula": "Pd2CuAg", "space_group": "R-3m", "property": "orbital make-up of the electronic states", "method": {"name": "r²SCAN, with Löwdin's projections of the states", "program": "our DFT code", "known_error": "In our tests on 61 crystals, our DFT code and VASP agreed within 0.05 eV on a centre and 1 point on a share nine times in ten, but another choice of orbitals often changes a share by 10 to 60% of itself, and typically moves a centre by 0.1 eV, or by 0.3 for an early metal's d and 0.7 for a metal's p."}, "notes": ["Our DFT code projects the states on free atoms' orbitals, made orthogonal by Löwdin's method, and our own script averages over energy, so counts and shares are approximate.", "A shell's centre is the mean energy of the middle 80% of its filled states, over all its element's atoms, and its marks are the means around their 10% and 90% points. Its count includes its share of the bonds, so a formally empty shell has one too.", "Energies are from the Fermi level, and states are counted down to −12 eV. A shell may have gaps between its marks, so its centre is a mean and needn't be a level. Weight in a distant band can pull a mark far out, and the centre too.", "Densities of states are of both spins, and are converged to about 5%, except beside narrow peaks and in dips. Those at the Fermi level are averaged over about 0.1 eV, so beside a steep edge they take in its tail.", "The rest of the states lies in shells that aren't named, such as most elements' outer s, or in no orbital, as between the atoms. Most metals' empty p shells aren't projected on, so their neighbours' counts and shares take in part of that weight."], "structure": {"cell": {"a": 2.775, "c": 26.405}, "sites": [["Pd", "6c", 0, 0, 0.2556], ["Cu", "3a", 0, 0, 0], ["Ag", "3b", 0, 0, 0.5]], "relaxed_in": "r²SCAN", "starting_structure": "a calculated one from the Alexandria database"}, "values": {"filled_shells": {"Pd 4d": {"electrons_per_atom": 9.4, "centre_eV": -2.44, "lower_mark_eV": -4.5, "upper_mark_eV": -0.7}, "Cu 3d": {"electrons_per_atom": 9.8, "centre_eV": -2.08, "lower_mark_eV": -3.6, "upper_mark_eV": -0.8}, "Ag 4d": {"electrons_per_atom": 9.9, "centre_eV": -4.54, "lower_mark_eV": -5.9, "upper_mark_eV": -2.6}}, "states_at_the_fermi_level_per_eV_per_atom": 0.47, "mean_states_per_eV_per_atom_in_ranges_from_the_fermi_level": {"−1.5 to 0 eV": 1.59, "−0.3 to 0 eV": 0.53, "0 to 0.3 eV": 0.33, "0 to 1.5 eV": 0.29}, "shares_at_the_fermi_level_percent": {"Pd 4d": 70, "Cu 3d": 7, "Ag 4d": 2, "the rest": 21}, "states_at_the_fermi_level_per_eV_per_atom_of_its_element": {"Pd 4d": 0.66, "Cu 3d": 0.13, "Ag 4d": 0.032}}, "ground_state": {"method": "r²SCAN", "program": "our DFT code", "energy_above_hull_meV_per_atom": 27, "magnetic_order": "none"}, "notes_on_the_results": {"notes": ["Within 1.5 eV of the Fermi level the density of states, per eV and atom and averaged over about 0.1 eV, is highest (2.50) at the lower end of that range. Within 1.5 eV of the Fermi level it is lowest (0.27) at the upper end of that range."]}, "run_times": {"this_property": ["Our DFT code, r²SCAN single point with density of states (4 atoms, 15×15×15 k-mesh, 27×27×27 k-mesh for the density of states): 26 s on 16 vCPUs (AMD EPYC)."]}}